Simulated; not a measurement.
{"formula": "Ca3AsN", "space_group": "Pnma", "property": "point defect", "of": {"defect": "N vacancy"}, "method": {"name": "r²SCAN supercell at one k-point, searched from several starting structures in PBEsol, corrected for its size, and set against HSE06's band edges", "program": "VASP 6.6.1, with our DFT code for the band edges and the permittivity, and pydefect 0.10.1 for the correction", "known_error": "Seven anion vacancies' levels were 0.6 eV from measured ones on average; formation energies were 0.5 eV off for Schottky and Frenkel pairs, nearly all in halides, and a like calculation of neutral oxygen vacancies was 0.8 eV off."}, "notes": ["Charges from +3 to +1 were calculated, in a supercell of 60 atoms whose images lie 9.5 Å apart. There, at one mean-value k-point, away from Γ, VASP relaxed five defect structures with PBEsol, and then, with r²SCAN, the best at each charge that the defect held. A relaxation stops, often at its first step in the second functional, once it is predicted to gain under 4 meV more in the first or 8 meV in the second, and that gain is counted. One that runs out of steps may have up to 50 meV left. The size correction (after Kumagai and Oba) uses a static permittivity of 23 to 26 by axis.", "The remaining notes are on the crystal's structure and ground state.", "The gap in r²SCAN is typically 20 to 30% too narrow, by our tests."], "caution": "Some of these results are doubtful; see the notes after them.", "structure": {"cell": {"a": 6.699, "b": 9.502, "c": 6.701}, "sites": [["Ca", "4c", 0.0062, 0.25, 0.0396], ["Ca", "8d", 0.2186, 0.0204, 0.7186], ["As", "4c", 0.4834, 0.25, -0.0019], ["N", "4a", 0, 0, 0]], "relaxed_in": "r²SCAN", "starting_structure": "a measured one from the Crystallography Open Database"}, "values": {"host_band_gap_eV": 1.7, "stable_charges": [2, 1, 0], "further_charges_may_be_stable": true, "transition_levels": [{"charges": "+2/+1", "above_valence_band_eV": 0.9, "below_conduction_band_eV": 0.8}, {"charges": "+1/0", "above_valence_band_eV": 1.69, "below_conduction_band_eV": 0.01, "kind": "shallow donor"}], "formation_energy_with_fermi_level_at_valence_band_top_eV": {"+3": -1.32, "+2": -1.61, "+1": -0.71, "0": 0.99}, "formation_energy_with_fermi_level_in_mid_gap_eV": 0.09, "growth_for_these_energies": {"favours_the_defect": "most", "chemical_potentials_from_elements_at_0_K_eV": {"N": -2.98}, "in_equilibrium_with": ["elemental Ca", "solid Ca₅As₃ from the Materials Project"]}, "opposite_growth": {"chemical_potentials_from_elements_at_0_K_eV": {"N": -1.03}, "in_equilibrium_with": ["N₂ gas at 1000 K and 1 bar"], "adds_to_formation_energy_eV": 1.95}, "unpaired_electrons": {"+2": 1, "+1": 0}, "capture_of_a_carrier": {"charge_before": 1, "captures": "hole", "zero_phonon_line_eV": 0.9, "relaxation_energy_eV": 0.41, "mean_phonon_energy_meV": 36, "huang_rhys_factor": 11.5, "classical_barrier_to_nonradiative_capture_eV": 0.15, "emission_peak_if_radiative_eV": 0.49, "emission_width_at_300_K_eV": 0.37}}, "ground_state": {"method": "r²SCAN", "program": "our DFT code", "energy_above_hull_meV_per_atom": 0, "magnetic_order": "none"}, "notes_on_the_results": {"notes": ["Aligned by the mean electrostatic potential, HSE06's valence-band top lies 0.32 eV below r²SCAN's, and its conduction-band bottom 0.13 eV above r²SCAN's, whose gap is 1.25 eV with the supercell's settings. Unless it is said below, a deep level stays put while those edges move, so its depth changes by that edge's shift.", "The level (+1/0) is shallow: no supercell had that charge, and a hydrogen-like model with a calculated band mass of 0.41 free-electron masses binds it by under 0.01 eV.", "At a charge of +2, with one unpaired electron and 61% of the atoms' spin on six Ca, its 6 nearest Ca (at first 2.39 Å away) move about 0.15 Å outwards. At a charge of +1, its 6 nearest Ca (at first 2.39 Å away) move about 0.1 Å outwards.", "At a charge of +1 the defect can capture a hole from the valence-band top, which frees 0.90 eV. The atoms then move, by 2.3 amu^½ Å in mass-weighted distance, and give 0.41 eV to phonons, so the emission peaks at 0.49 eV. Of that relaxation, 0.17 eV is the correction for the cell's size, mostly for the ions' polarisation beyond it. The motion and its forces are only those within the cell. By the forces that set off that motion, the phonons' mean energy is 36 meV, and so the Huang–Rhys factor is 11. That makes the band 0.28 eV wide at half its height in the cold, and 0.37 eV at 300 K. The two states' parabolas cross 0.15 eV up, which is the classical barrier to capture without light. Any error in HSE06's gap passes into these energies. Stiff modes rule the phonons' mean energy, so the Huang–Rhys factor is a lower bound. In our tests in GaN, this method's emission peaks were 0.15 to 0.9 eV too low.", "No run was made at a charge of 0, so a deeper state there isn't ruled out. No run was made at a negative charge, since the search stops where PBEsol shows no level of the defect's own for more electrons, so such a state isn't ruled out. No search was made for a distortion that traps its electron on the host's atoms, and one so light is taken to stay free.", "N₂ is taken as no richer than at 1000 K and 1 bar, and all else is at 0 K. With the Fermi level less than 0.80 eV above the valence-band top its energy is below zero, so it would form until it had pushed the Fermi level back."]}, "run_times": {"this_property": ["Our DFT code, r²SCAN single point (20 atoms, 24 k-points): 12 s on 4 vCPUs (Intel Xeon).", "Our DFT code, HSE06 single point (20 atoms, 32 k-points): 69 s on 32 vCPUs (Intel Xeon).", "Our DFT code, r²SCAN single point with band energies (20 atoms, 54 k-points, bands at 4 k-points): 23 s on 4 vCPUs (Intel Xeon).", "Our DFT code, r²SCAN DFPT Γ-point phonons, permittivity and Born charges with their ground state (20 atoms, 72 k-points, further k-points of its own for the field's response): 3.4 min on 16 vCPUs (AMD EPYC).", "pydefect, finite-size charge corrections, 10 runs: 2 to 3 s each on 4 vCPUs (AMD EPYC), summing to 23 s.", "Its runs, timed or not, include those on the perfect crystal, and any on an element, but not those behind its hull of competing phases."]}}